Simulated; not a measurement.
{"formula": "Sr4Al6O12(SO4)", "space_group": "I-43m", "property": "second-order optical susceptibility", "method": {"name": "r²SCAN perturbation theory to third order, for the electrons at low frequency with the ions held", "program": "The DFT code, with our own scripts for the figures over directions", "known_error": "In our tests on 17 crystals with gaps over 1.5 eV in r²SCAN, a main entry was typically 15% from the one measured with infrared light and at worst 3 times it, in NaNO₂, and small entries were far rougher."}, "notes": ["The response has local fields but no excitons, and keeps r²SCAN's own gap, which is about 5.1 eV on its k-mesh, though a mesh can miss the band edges.", "d is half of χ⁽²⁾, in Voigt's notation with x, y and z along a, b and c. Symmetry, and Kleinman's at low frequency, gives the entries that aren't listed, and all change sign in the inverted crystal.", "A powder's d is Kurtz and Perry's root mean square over orientations, which ignores phase matching. The largest d is a size, without its sign.", "Miller's ratio is the powder's d over the cube of the mean linear susceptibility.", "A direction in square brackets is a lattice vector's.", "The remaining notes are on the crystal's structure and ground state.", "A real form can lie above another if it is made at high pressure or temperature. DFT can also misrank two forms, as r²SCAN puts rutile above anatase, and hcp Co above bcc.", "The gap in r²SCAN is typically 20 to 30% too narrow, by our tests."], "caution": "Some of these results are doubtful; see the notes after them.", "structure": {"cell": {"a": 9.331}, "sites": [["Sr", "8c", 0.1966, 0.1966, 0.1966], ["Al", "12d", 0.25, 0.5, 0], ["S", "2a", 0, 0, 0], ["O", "8c", 0.4081, 0.4081, 0.4081], ["O", "24g", 0.153, 0.153, 0.454]], "relaxed_in": "r²SCAN", "starting_structure": "a calculated one from the Open Quantum Materials Database"}, "values": {"powder_d_pm_per_V": 0.38, "largest_d_with_pump_and_harmonic_polarised_alike_pm_per_V": 0.52, "light_polarised_for_that_d": "along [111]", "d_pm_per_V": {"d14": -0.45}, "refractive_index": 1.589, "miller_ratio_pm_per_V": 0.108}, "ground_state": {"method": "r²SCAN", "program": "dft", "energy_above_hull_meV_per_atom": 23, "magnetic_order": "none"}, "notes_on_the_results": {"notes": ["A vibration at Γ is imaginary, at 94i cm⁻¹, so in r²SCAN the crystal would distort, unless zero-point motion or heat holds it. The values are for the structure as it stands.", "The remaining notes are on the crystal's structure and ground state.", "The crystal lies 23 meV per atom above another structure of this formula, in space group Aem2."]}, "run_times": {"this_property": ["r²SCAN DFPT Raman tensors and χ⁽²⁾ with their ground state (27 atoms, 2×2×2 k-mesh, 3×3×3 k-mesh for the density and further k-points of its own for the field's response): 70 s on 16 vCPUs (Intel Xeon)."]}}